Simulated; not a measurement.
{"formula": "SrFeIrO6", "space_group": "P312", "property": "Bader charges", "method": {"name": "r²SCAN+U (U = 2.5 eV on Fe), with Bader's analysis of the density", "program": "our DFT code", "known_error": "In our tests on over 100 crystals, our DFT code's and VASP's mean charges of an element differed by 0.01 e in the median, and by about 0.3 e at most, in perchlorates, where our DFT code's match a calculation with all the electrons."}, "notes": ["A Bader charge is not an oxidation state: in a salt it's usually smaller, and in an alloy it also counts how the atoms share the space.", "Our own script averages the atoms' charges, and gives any maximum of the density on a bond between two like atoms of a non-metal or metalloid to those atoms.", "The values leave out spin–orbit coupling.", "The remaining notes are on the crystal's structure and ground state.", "With spin–orbit coupling a gap in r²SCAN+U is usually too narrow, so it needn't be nearer the real one than the gap without.", "The magnetic orders were compared without spin–orbit coupling, which is strong on Ir, and can change which is lowest.", "r²SCAN+U can choose the wrong magnetic order, or give one to a crystal that really has none."], "caution": "The crystal's structure or ground state is in some doubt; see the notes after the results.", "values": {"mean_charges_e": {"Sr": 1.71, "Fe": 1.96, "Ir": 2.31, "O": -1.0}, "mean_basin_volumes_Å3": {"Sr": 17.6, "Fe": 7.0, "Ir": 10.6, "O": 14.5}}, "structure": {"cell": {"a": 5.121, "c": 5.391}, "sites": [["Sr", "1a", 0, 0, 0], ["Fe", "1d", "1/3", "2/3", 0.5], ["Ir", "1f", "2/3", "1/3", 0.5], ["O", "6l", 0.3757, 0.0045, 0.6978]], "relaxed_in": "r²SCAN+U (U = 2.5 eV on Fe)", "starting_structure": "a calculated one from the Alexandria database"}, "ground_state": {"method": "r²SCAN+U", "program": "our DFT code", "energy_above_hull_meV_per_atom": 46, "magnetic_order": "antiferromagnetic", "kind_of_order_is_decided_in_this_method": false}, "notes_on_the_results": {"notes": ["The remaining notes are on the crystal's structure and ground state.", "The magnetic order is undecided, since the states that were compared may fill their orbitals differently.", "In its magnetic order, a distortion strains the crystal by up to 2.0% and shifts atoms by up to 0.09 Å, which is averaged out in the structure that is given.", "The crystal has moments on Ir, which has no U, and in our tests on such compounds the gap in r²SCAN+U was typically a third of HSE06's."]}, "run_times": {"this_property": ["Our DFT code, r²SCAN+U single point with Bader charges (18 atoms, 150 k-points, spin-polarised): 31 s on 16 vCPUs (AMD EPYC)."]}}